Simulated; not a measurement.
{"material": "amorphous As₄₃S₅₇", "nominal_atomic_percent": {"As": 43.0, "S": 57.0}, "how_its_cells_were_made": "A learned potential (a NEP) cooled 6 melts of about 100 atoms (starting temperature 1200 K) at 0.7 K/ps, under 0.3 GPa, and another, PET-MAD, annealed them. VASP, in r²SCAN+rVV10 without spin, then relaxed each glass's atoms and volume at 0 K. The melts were cooled under a load, which was chosen to bring six trial glasses near their measured densities. So fast a quench leaves more disorder than a real glass has, and the composition may really crystallise or unmix.", "cell": "Number 5 of 6. One cell's values scatter about the glass's.", "atoms_in_the_cell": {"As": 42, "S": 56}, "structure": {"method": "A learned potential's quench, last relaxed in r²SCAN+rVV10 by our DFT code.", "cubic_cell_side_angstrom": 13.748, "positions_angstrom": {"As": [[2.18, 2.52, 7.67], [8.76, 5.53, 11.06], [6.83, 11.56, 6.55], [13.22, 2.26, 2.06], [0.53, 11.35, 8.86], [7.47, 0.62, 13.22], [5.78, 8.31, 9.27], [13.22, 0.29, 4.91], [13.11, 6.73, 11.26], [8.92, 7.02, 9.04], [3.46, 9.46, 2.81], [13.38, 0.42, 12.55], [13.61, 6.59, 2.26], [4.31, 13.1, 12.64], [7.81, 2.2, 5.59], [9.73, 2.55, 9.63], [5.61, 6.61, 11.11], [6.31, 12.29, 4.22], [12.09, 6.37, 8.0], [8.4, 11.61, 1.1], [1.86, 1.76, 1.46], [9.46, 4.83, 5.22], [2.24, 5.5, 5.72], [1.04, 8.81, 13.53], [2.69, 4.83, 11.83], [5.14, 0.6, 5.26], [1.78, 0.57, 9.61], [12.51, 9.7, 2.14], [11.51, 0.12, 8.13], [4.68, 8.5, 0.0], [4.38, 6.16, 3.04], [5.43, 1.44, 10.46], [11.71, 7.65, 4.86], [3.97, 5.6, 8.38], [1.69, 12.23, 3.05], [10.43, 10.42, 12.75], [9.62, 11.09, 4.34], [9.07, 3.62, 13.74], [3.98, 11.16, 8.42], [7.94, 6.88, 0.49], [9.5, 6.33, 2.38], [9.27, 12.96, 10.65]], "S": [[3.47, 6.8, 1.03], [8.46, 13.03, 4.09], [6.06, 2.3, 4.08], [0.81, 13.39, 7.77], [0.29, 1.79, 10.85], [13.64, 10.66, 0.44], [5.52, 9.61, 1.75], [3.63, 1.39, 11.87], [7.14, 4.82, 0.36], [10.99, 7.89, 9.31], [4.07, 7.97, 4.41], [10.47, 12.28, 0.34], [10.51, 4.51, 1.53], [1.47, 13.73, 0.14], [7.86, 4.21, 6.7], [0.81, 3.82, 6.48], [10.67, 4.44, 10.49], [9.84, 6.93, 5.99], [0.24, 6.21, 9.28], [11.99, 7.74, 1.07], [8.13, 10.39, 12.93], [0.27, 11.93, 4.8], [4.73, 9.97, 10.28], [5.57, 0.12, 0.64], [11.36, 2.41, 8.07], [9.59, 6.91, 12.61], [2.96, 9.99, 13.38], [8.47, 1.78, 1.16], [2.46, 0.64, 3.35], [11.24, 13.48, 5.9], [13.1, 7.89, 6.63], [12.51, 5.68, 4.03], [7.92, 8.9, 9.79], [0.44, 8.57, 3.28], [12.5, 2.23, 13.72], [5.91, 5.07, 9.43], [6.47, 1.13, 7.05], [0.67, 5.3, 12.56], [1.58, 12.13, 10.68], [2.11, 10.03, 7.89], [4.27, 4.65, 6.37], [12.46, 0.24, 2.75], [3.33, 6.87, 11.16], [7.91, 5.29, 3.62], [8.43, 10.05, 5.97], [2.5, 4.89, 3.54], [10.48, 1.07, 11.24], [6.94, 2.4, 11.86], [3.37, 11.21, 4.24], [10.88, 11.34, 10.75], [8.92, 9.87, 2.5], [9.28, 13.32, 8.42], [5.13, 10.06, 6.8], [5.85, 13.01, 10.91], [0.41, 8.77, 11.37], [2.93, 3.77, 9.42]]}}, "density": {"method": "The volume that VASP's r²SCAN+rVV10 gave after the learned potential's quench.", "known_error": "It was about 4% under the measured density in 32 chalcogenide glasses and films.", "g_per_cm3": 3.16}, "thermal_conductivity": {"method": "Calculated by the harmonic theory of Allen and Feldman, in r²SCAN+rVV10 without spin, by our plane-wave PAW DFT code. That relaxed the cell's atoms again at its volume, to 0.003 eV/Å, and found its force constants by perturbation theory, at 300 eV and Γ. They were interpolated to 4×4×4 wavevectors, with the long-ranged forces of the Born charges. A mode's diffusivity sums its couplings to the others by the heat flux, and we gave that sum's delta function a Gaussian's standard deviation of 0.57 meV, which is four spacings of the lower half of the modes. The modes have Bose–Einstein statistics, and the structure is frozen at every temperature. Anharmonicity, the long free paths of sound waves, any electrons' heat and a film's interfaces are left out.", "known_error": "It usually reads low, and it failed its check on changes. For about 35 chalcogenide glasses and films at room temperature, it gave a median of about 0.75 of the measured value, and 0.6 to 1.15 for eight in ten. Most bulk selenides read about 0.7, as did Ge₂Sb₂Te₅, the best-measured film, while one laboratory's films and two Te-rich glasses mostly read high. It followed the changes among bulk Ge–Ga–Se glasses, but among like tellurides it did worse than assuming none. Other temperatures are unchecked, and many such glasses soften or crystallise below 600 K.", "cautions": ["Some of these results are doubtful; see the notes after them."], "at_300_k_w_per_m_k": 0.189, "along_x_y_and_z_at_300_k_w_per_m_k": [0.173, 0.149, 0.244], "by_temperature_w_per_m_k": {"100 K": 0.152, "150 K": 0.17, "200 K": 0.18, "250 K": 0.186, "300 K": 0.189, "400 K": 0.193, "500 K": 0.194, "600 K": 0.195}, "notes_on_the_results": {"cautions": ["In this cell, some interpolated modes away from Γ are imaginary, and are left out."]}}, "dielectric_response": {"method": "Perturbation theory in r²SCAN+rVV10 by our DFT code, on one shifted k-point, with the ions' part from the harmonic modes at Γ. One soft mode can dominate that part in a cell.", "known_error": "These weren't checked against measurements, and defect levels in a quenched cell's gap can inflate them. In 99 chalcogenide cells the electronic constant was a median 6% above that of a method in VASP, and the static one 9%.", "electronic_dielectric_constant": 6.45, "static_dielectric_constant": 10.1, "mean_born_charges_e": {"As": 1.72, "S": -1.29}}, "run_times": ["r²SCAN+rVV10 relaxation, perturbation theory with a field and Allen–Feldman sums in our DFT code (98 atoms): 801 s on 16 vCPUs (AMD EPYC)."]}